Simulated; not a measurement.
{"formula": "AgCSO3F3", "space_group": "R-3", "property": "Seebeck coefficient against doping and temperature", "of": {"carriers": "holes"}, "method": {"name": "Boltzmann equation at a constant relaxation time, on r²SCAN's bands with spin–orbit coupling and without rVV10", "program": "The DFT code and BoltzTraP2 26.3.1", "known_error": "In our only tests with gaps over 1 eV in r²SCAN, on three oxides and TiCoSb, whose gaps reach 2.2 eV, it fell short of all 14 measured coefficients, typically by a third. Our checks add no k-points between the lines that a note describes, so a value can occasionally be off by several times what they show, above all where many bands cross near an edge, as in a supercell."}, "notes": ["Each mass is that of one parabolic band with as many holes and the same conductivity or Seebeck coefficient.", "While one sign of carrier conducts, the coefficient depends on how the relaxation time changes with energy, and not on its length. The second set of values has scattering in proportion to the density of states, which in doped crystals missed measurements by more, nearly always falling short, and sometimes had the wrong sign.", "The highest power factor is sought among the dopings of 10¹⁷ to 10²¹ per cm³ that give the coefficient the carriers' own sign, and leave the Fermi level within 0.5 eV of the gap.", "Doping only moves the Fermi level in the static crystal's bands, which is crude at 10²¹ per cm³. Phonon drag and polarons are left out, and whether the crystal can be so doped or so heated isn't calculated.", "The remaining notes are on the crystal's structure and ground state.", "r²SCAN+rVV10 puts Cu's and Ag's filled d levels too high, so such a compound's gap is typically 0.8 to 1.5 eV too narrow, and can close."], "caution": "Some of these results are doubtful; see the notes after them.", "values": {"net_doping_per_cm3": [1e+18, 1e+19, 1e+20, 1e+21], "seebeck_coefficient_microvolt_per_K": {"300 K": [686, 488, 290, 102], "600 K": [740, 542, 343, 143], "900 K": [762, 564, 365, 163]}, "seebeck_coefficient_with_scattering_by_density_of_states_microvolt_per_K": {"300 K": [671, 473, 274, 90], "600 K": [738, 540, 342, 150], "900 K": [767, 569, 370, 171]}, "seebeck_coefficient_by_axis_microvolt_per_K": {"a": {"300 K": [686, 488, 290, 102], "600 K": [740, 542, 343, 143], "900 K": [762, 564, 365, 163]}, "c": {"300 K": [null, null, null, null], "600 K": [null, null, null, null], "900 K": [1057, 858, 658, 436]}}, "conductivity_over_relaxation_time_1e18_per_ohm_m_s": {"300 K": [0.009, 0.09, 0.89, 8.0], "600 K": [0.0076, 0.076, 0.75, 6.8], "900 K": [0.0063, 0.063, 0.62, 5.6]}, "conductivity_over_relaxation_time_by_axis_1e18_per_ohm_m_s": {"a": {"300 K": [0.014, 0.14, 1.3, 12], "600 K": [0.011, 0.11, 1.1, 10], "900 K": [0.0094, 0.094, 0.93, 8.4]}, "c": {"300 K": [null, null, null, null], "600 K": [null, null, null, null], "900 K": [2.7e-06, 2.7e-05, 0.00027, 0.0036]}}, "fermi_level_below_the_valence_band_top_eV": {"300 K": [-0.16, -0.1, -0.03, 0.06], "600 K": [-0.35, -0.23, -0.11, 0.03], "900 K": [-0.56, -0.38, -0.2, 0.0]}, "conductivity_mass_in_electron_masses": {"300 K": [3.1, 3.1, 3.2, 3.5], "600 K": [3.7, 3.7, 3.8, 4.1], "900 K": [4.5, 4.5, 4.5, 5.0]}, "seebeck_mass_in_electron_masses": {"300 K": [4.5, 4.5, 4.4, 3.7], "600 K": [3.4, 3.4, 3.3, 2.9], "900 K": [2.7, 2.7, 2.6, 2.3]}, "highest_power_factor_over_relaxation_time_1e10_W_per_m_K2_s": {"300 K": 10, "600 K": 15, "900 K": 15}, "doping_at_that_power_factor_per_cm3": {"300 K": 4e+20, "600 K": 6e+20, "900 K": 7e+20}, "seebeck_coefficient_at_that_power_factor_microvolt_per_K": {"300 K": 171, "600 K": 187, "900 K": 194}, "gap_of_these_bands_eV": 3.34}, "structure": {"cell": {"a": 5.147, "c": 32.538}, "sites": [["Ag", "6c", 0, 0, 0.1654], ["C", "6c", 0, 0, 0.3831], ["S", "6c", 0, 0, 0.4399], ["O", "18f", 0.0072, 0.2784, 0.451], ["F", "18f", 0.0277, 0.2562, 0.6304]], "relaxed_in": "r²SCAN+rVV10", "starting_structure": "a measured one from the Crystallography Open Database"}, "ground_state": {"method": "r²SCAN+rVV10", "program": "dft", "energy_above_hull_meV_per_atom": 127, "magnetic_order": "none"}, "notes_on_the_results": {"notes": ["The bands have a gap of 3.34 eV, against a gap of 3.36 eV without spin–orbit coupling.", "Within 0.3 eV of their top, the valence bands have maxima at a point near k = (0.67, −0.33, 0.46) (2 valleys). Here k is in the reciprocal axes of the conventional cell. Valleys with a barrier of under 15 meV between them count as one. Where two bands cross, the interpolation can make the crossing look like a valley.", "The sums count the calculated bands' states within 1.2 eV of the band edges, with BoltzTraP2's limit on the Fermi function's argument (fd._FD_XMAX) set to 60. For the second set, our script finds the mean squared velocity at each energy in bins of 0.005 meV, on up to eight randomly shifted k-meshes.", "BoltzTraP2 interpolated the bands from 249 k-points that symmetry leaves distinct, and misses further points near the edges by about 1 meV. The crystal's lattice planes lie up to 10.8 Å apart, so each k-point near a band edge was put on a line of 16 across the zone, at right angles to those planes. As a check, the sums were repeated with lines of half as many, and with a Fourier series that is smoother from one line to the next, each time with other random shifts. That changes the given tables of Seebeck coefficients and conductivities by 4% or less, with a coefficient's size taken as at least 86 μV/K and at most 500. Any that it changes by over 5%, or doesn't give, is null, as is an axis's coefficient wherever its conductivity is. So is any mass or power factor that rests on one, or itself changes by over 10%, or whose best doping isn't settled.", "The values without an axis are for grains of all orientations side by side. It can conduct under 5% as well along c as it does at best, so the coefficient there is of little use.", "The remaining notes are on the crystal's structure and ground state.", "Its volume ends 6% smaller than in the measured structure from which it began. The calculation leaves out thermal and zero-point expansion."]}, "run_times": {"this_property": ["r²SCAN single point, 2 runs (18 atoms): 7 s (49 k-points) and 15 s (196 k-points) on 4 vCPUs (Intel Xeon 6975P-C).", "r²SCAN single point with band energies, 3 runs (18 atoms, 49 k-points): from 9 s (bands at 18 k-points) to 10 s (bands at 15 k-points) on 4 vCPUs (Intel Xeon), summing to 29 s.", "r²SCAN+SOC single point with band energies, 2 runs (18 atoms, 49 k-points): 17 s (bands at 35 k-points) and 37 s (bands at 102 k-points) on 16 vCPUs (AMD EPYC).", "r²SCAN+SOC single point with band energies (18 atoms, 49 k-points, bands at 158 k-points): 83 s on 16 vCPUs (Intel Xeon).", "BoltzTraP2, band interpolation and Boltzmann transport, 3 runs (18 atoms, 8 bands): from 9 s (125 irreducible k-points) to 14 s (249 irreducible k-points) on 4 vCPUs (AMD EPYC), summing to 36 s.", "BoltzTraP2, band interpolation and search for valleys (18 atoms, 8 bands, 97 irreducible k-points): 3 s on 4 vCPUs (AMD EPYC).", "Together these used 43 vCPU-minutes."]}}